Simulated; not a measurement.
{"formula": "FrZn3F9", "space_group": "P6/mmm", "property": "orbital make-up of the electronic states", "method": {"name": "r²SCAN, with Löwdin's projections of the states", "program": "our DFT code", "known_error": "In our tests on 61 crystals, our DFT code and VASP agreed within 0.05 eV on a centre and 1 point on a share nine times in ten, but another choice of orbitals often changes a share by 10 to 60% of itself, and typically moves a centre by 0.1 eV, or by 0.3 for an early metal's d and 0.7 for a metal's p."}, "notes": ["Our DFT code projects the states on free atoms' orbitals, made orthogonal by Löwdin's method, and our own script averages over energy, so counts and shares are approximate.", "A shell's centre is the mean energy of the middle 80% of its filled states, over all its element's atoms, and its marks are the means around their 10% and 90% points. Its count includes its share of the bonds, so a formally empty shell has one too.", "What a shell has below the lowest energy that is counted, as in the 2s bands of N, O and F, is left out, so its count can be short.", "In our tests against measurement (in arXiv:1505.05245 and arXiv:2007.11150), r²SCAN put the d states of Zn and Cd 1.6 to 3.2 eV too high.", "Energies are from the Fermi level, and states are counted down to −12 eV, or −17 for Zn 3d. A shell may have gaps between its marks, so its centre is a mean and needn't be a level. Weight in a distant band can pull a mark far out, and the centre too.", "Densities of states are of both spins, and are converged to about 5%, except beside narrow peaks and in dips. Those at the Fermi level are averaged over about 0.1 eV, so beside a steep edge they take in its tail.", "The empty d shell of Fr isn't projected on, though those of Ca, Sr and Ba are. So the other atoms' figures take in part of that weight, and can read up to about a fifth higher than they would beside one of those three.", "The rest of the states lies in shells that aren't named, such as most elements' outer s, or in no orbital, as between the atoms. Most metals' empty p shells aren't projected on, so their neighbours' counts and shares take in part of that weight.", "The values leave out spin–orbit coupling.", "The remaining notes are on the crystal's structure and ground state.", "Nearly all the compounds of Fr from which the hull is built are copies of like elements' compounds, so a missing competing phase is likelier than usual."], "caution": "The crystal's structure or ground state is in some doubt; see the notes after the results.", "values": {"filled_shells": {"Zn 3d": {"electrons_per_atom": 9.7, "centre_eV": -4.2, "lower_mark_eV": -5.6, "upper_mark_eV": -1.5}, "F 2p": {"electrons_per_atom": 5.7, "centre_eV": -2.06, "lower_mark_eV": -5.1, "upper_mark_eV": -0.7}}, "states_at_the_fermi_level_per_eV_per_atom": 0.37, "mean_states_per_eV_per_atom_in_ranges_from_the_fermi_level": {"−1.5 to 0 eV": 1.36, "−0.3 to 0 eV": 0.39, "0 to 0.3 eV": 0.37, "0 to 1.5 eV": 0.1}, "shares_at_the_fermi_level_percent": {"F 2p": 67, "Zn 3d": 31, "the rest": 1}, "states_at_the_fermi_level_per_eV_per_atom_of_its_element": {"Zn 3d": 0.5, "F 2p": 0.36}}, "structure": {"cell": {"a": 7.424, "c": 3.874}, "sites": [["Fr", "1a", 0, 0, 0], ["Zn", "3g", 0.5, 0, 0.5], ["F", "3f", 0.5, 0, 0], ["F", "6m", 0.2055, 0.411, 0.5]], "relaxed_in": "r²SCAN", "starting_structure": "a guess, made by putting other elements into another crystal's structure, with its cell estimated from like compounds, by learned potentials and a fit to DFT's volumes"}, "ground_state": {"method": "r²SCAN", "program": "our DFT code", "energy_above_hull_meV_per_atom": 0, "magnetic_order": "none"}, "notes_on_the_results": {"notes": ["Within 1.5 eV of the Fermi level the density of states, per eV and atom and averaged over about 0.1 eV, is highest (2.72) at −1.05 eV. It stays above half of that from −1.83 to −0.68 eV, which reaches beyond those 1.5 eV. Within 1.5 eV of the Fermi level it is lowest (0.000) at the upper end of that range.", "The remaining notes are on the crystal's structure and ground state.", "By the formula's charges, its anions' p bands have holes, which r²SCAN tends to spread too far. A real crystal would probably trap those, on single anions or between two, and so have a gap."]}, "run_times": {"this_property": ["Our DFT code, r²SCAN single point with density of states (13 atoms, 324 k-points, 1,700-point k-mesh for the density of states): 26 s on 16 vCPUs (Intel Xeon)."]}}